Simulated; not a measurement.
{"formula": "K2LaPuO6", "space_group": "Fm-3m", "property": "band gap", "method": {"name": "HSE06, without phonons or spin–orbit coupling", "program": "dft", "known_error": "We have no test on such magnets, and in our tests on four magnetic dioxides of actinides HSE06 missed the measured gap by 0.3 eV on average."}, "notes": ["Whether the gap is direct is judged in the zone of the magnetic cell, which is twice as large as the crystal's primitive cell and folds its bands.", "Spin–orbit coupling, which is left out, splits a partly filled f shell, and may change this gap markedly.", "The remaining notes are on the crystal's structure and ground state.", "A partly filled 5f shell has several states in r²SCAN, and a calculation can end in one that is up to 0.1 eV per atom above the lowest, with another gap and another ranking of the magnetic orders.", "r²SCAN puts the filled 5f levels of plutonium too high and the empty ones too low, so the real gap may be much wider than r²SCAN's, as it was by 1.5 to 2 eV in our tests of three dioxides.", "r²SCAN can choose the wrong magnetic order, or give one to a crystal that really has none."], "caution": "The crystal's structure or ground state is in some doubt; see the notes after the results.", "structure": {"cell": {"a": 8.748}, "sites": [["K", "8c", 0.25, 0.25, 0.25], ["La", "4a", 0, 0, 0], ["Pu", "4b", 0.5, 0.5, 0.5], ["O", "24e", 0.2713, 0, 0]], "relaxed_in": "r²SCAN", "starting_structure": "a calculated one from the Alexandria database"}, "values": {"band_gap_eV": 3.34, "gap_type": "indirect, but nearly direct", "least_direct_gap_eV": 3.36, "band_gap_with_spin_orbit_eV": null}, "ground_state": {"method": "r²SCAN", "program": "dft", "energy_above_hull_meV_per_atom": 0, "band_gap_eV": 2.16, "band_gap_with_spin_orbit_eV": 1.56, "magnetic_order": "antiferromagnetic"}, "notes_on_the_results": {"notes": ["HSE06 with spin–orbit coupling isn't set up here for magnets. The change that the coupling makes in r²SCAN would leave a gap of 2.74 eV, but what it does to this partly filled shell there needn't hold in HSE06.", "The remaining notes are on the crystal's structure and ground state.", "The ground state's moments on plutonium are the spins alone, without the orbital moments that spin–orbit coupling brings. The real moments on plutonium, and their order, may be quite different, or they may vanish."]}, "run_times": {"this_property": ["HSE06 single point with band energies, 2 runs (20 atoms, 25 k-points, bands at 3 k-points, spin-polarised): 5.3 to 5.8 min each on 16 vCPUs (Intel Xeon).", "PBEsol+U single point, 2 runs (20 atoms, 16 k-points, spin-polarised): 14 to 15 s each on 4 vCPUs (Intel Xeon).", "PBEsol+U search for the lowest filling of the orbitals (20 atoms, 16 k-points, spin-polarised, light settings): 60 s on 4 vCPUs (Intel Xeon).", "Together these used 3.1 vCPU-hours."]}}